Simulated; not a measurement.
{"formula": "La3RuAg2", "space_group": "P2/m", "property": "Bader charges", "method": {"name": "r²SCAN, with Bader's analysis of the density", "program": "our DFT code", "known_error": "In our tests on over 100 crystals, our DFT code's and VASP's mean charges of an element differed by 0.01 e in the median, and by about 0.3 e at most, in perchlorates, where our DFT code's match a calculation with all the electrons."}, "notes": ["A Bader charge is not an oxidation state: in a salt it's usually smaller, and in an alloy it also counts how the atoms share the space.", "Our own script averages the atoms' charges, and gives any maximum of the density on a bond between two like atoms of a non-metal or metalloid to those atoms.", "Electrons between the atoms, as in an electride, count as an atom's unless the density has a maximum there."], "values": {"mean_charges_e": {"La": 1.24, "Ru": -1.62, "Ag": -1.05}, "mean_basin_volumes_Å3": {"La": 23.4, "Ru": 27.6, "Ag": 28.6}}, "structure": {"cell": {"a": 5.303, "b": 7.629, "c": 8.071, "beta": 108.3}, "sites": [["La", "2i", 0, 0.2299, 0], ["La", "4o", 0.3202, 0.2273, 0.6464], ["Ru", "2m", 0.1186, 0, 0.3234], ["Ag", "1d", 0.5, 0, 0], ["Ag", "1e", 0.5, 0.5, 0], ["Ag", "2n", 0.1666, 0.5, 0.3211]], "relaxed_in": "r²SCAN", "starting_structure": "a calculated one from the Alexandria database"}, "ground_state": {"method": "r²SCAN", "program": "our DFT code", "energy_above_hull_meV_per_atom": 57, "magnetic_order": "none"}, "run_times": {"this_property": ["Our DFT code, r²SCAN single point with Bader charges (12 atoms, 280 k-points): 24 s on 16 vCPUs (AMD EPYC)."]}}